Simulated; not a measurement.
{"formula": "CaRh2Sb2", "space_group": "P4/nmm", "property": "Mössbauer parameters", "of": {"nucleus": "121Sb"}, "method": {"name": "r²SCAN", "program": "dft", "known_error": "In our tests its isomer shifts missed 16 measured ones by 0.5 mm/s on average, and its quadrupole couplings missed 83 measured ones of various elements, three of them Sb's, by 10% in the median."}, "notes": ["The parameters are for atoms at rest. Velocities are for the γ ray of 37.13 keV. The coupling is eQVzz, for the ground level's tabulated quadrupole moment Q of −543 mb (Stone, IAEA, INDC(NDS)-0833, 2021). A site's number counts its element's sites in the structure's order.", "The hyperfine field rests on the calculated magnetic order, leaves out its orbital and dipolar parts, and isn't given as a value. At Sb in Pd₂MnSb it was 15% too large (Phys. Rev. C 13, OSTI 7362589).", "The isomer shift is against InSb, from the density at the nucleus by a straight line that is fitted to the measured shifts of 16 sites. In our tests that line put InSb itself at +0.47 mm/s, and not at zero. How well it ranks similar crystals hasn't been tested.", "Spin–orbit coupling is left out, which can move the gradients at and beside Sb. In our tests it moved some heavy elements' by next to nothing, and Bi's in Bi₂Se₃ by over half.", "The gradients are those of the magnetic state, whose order, uneven filling of the orbitals or slight distortion can give a site a gradient or an asymmetry that the structure's symmetry forbids."], "caution": "The crystal's structure or ground state is in some doubt; see the notes after the results.", "structure": {"origin_choice": 2, "cell": {"a": 4.48, "c": 10.608}, "sites": [["Ca", "2c", 0.25, 0.25, 0.2459], ["Rh", "2a", 0.75, 0.25, 0], ["Rh", "2c", 0.25, 0.25, 0.6266], ["Sb", "2b", 0.75, 0.25, 0.5], ["Sb", "2c", 0.25, 0.25, 0.8697]], "relaxed_in": "r²SCAN", "starting_structure": "a calculated one, made by putting other elements into a structure from the Materials Project or the Crystallography Open Database and relaxing it with the learned potential PET-OMat"}, "values": {"sites": {"Sb1": {"isomer_shift_mm_per_s": 1.45, "quadrupole_coupling_mm_per_s": 7.6, "Vzz_1e21_V_per_m2": -17.3, "asymmetry": 0, "Vzz_axis": "along c", "contact_hyperfine_field_T": null}, "Sb2": {"isomer_shift_mm_per_s": 1.94, "quadrupole_coupling_mm_per_s": 2.47, "Vzz_1e21_V_per_m2": -5.64, "asymmetry": 0, "Vzz_axis": "along c (towards a neighbouring Rh)", "contact_hyperfine_field_T": null}}, "mean_isomer_shift_mm_per_s": 1.69}, "ground_state": {"method": "r²SCAN", "program": "dft", "energy_above_hull_meV_per_atom": 44, "magnetic_order": "antiferromagnetic", "kind_of_order_is_decided_in_this_method": false}, "notes_on_the_results": {"notes": ["At Sb1 the calculation gives a contact hyperfine field of zero.", "At Sb2 the calculation gives a contact hyperfine field of size 3.2 T.", "By Löwdin's projections, Sb1's valence shell holds 1.55 s and 3.40 p electrons, of which the p orbital along the axis of Vzz holds 1.30 electrons, and the two across it 1.05 each on average; Sb2's valence shell holds 1.53 s and 3.50 p electrons, of which the p orbital along the axis of Vzz holds 1.17 electrons, and the two across it 1.17 each on average. These counts move charge from anions to cations, so they compare only between sites with like neighbours, and to about 0.03 electron. In our tests such counts followed large changes of a gradient, but not always those of about 10%. In a few test crystals an s electron was worth about −19 mm/s of shift, and a p electron +1.", "The remaining notes are on the crystal's structure and ground state.", "The magnetic order is undecided, since the lowest states are too close to rank with confidence. DFT often gives a metal weak moments that the real one lacks, so this one's may not be real."]}, "run_times": {"this_property": ["r²SCAN single point with electric field gradients, 2 runs (20 atoms, spin-polarised): 47 s (256 k-points) and 72 s (484 k-points) on 16 vCPUs (AMD EPYC).", "r²SCAN single point (20 atoms, 256 k-points, spin-polarised): 50 s on 16 vCPUs (AMD EPYC).", "Together these used 45 vCPU-minutes."]}}